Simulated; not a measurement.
{"formula": "Mg2InPN4", "space_group": "Pmn2_1", "property": "point defect", "of": {"defect": "N vacancy", "site": ["N", "4b", 0.2078, 0.8188, 0.1046]}, "method": {"name": "r²SCAN supercell at one k-point, searched from several starting structures in PBEsol, corrected for its size, and set against HSE06's band edges", "program": "VASP 6.6.1, with our DFT code for the band edges and the permittivity, and pydefect 0.10.1 for the correction", "known_error": "Seven anion vacancies' levels were 0.6 eV from measured ones on average; formation energies were 0.5 eV off for Schottky and Frenkel pairs, nearly all in halides, and a like calculation of neutral oxygen vacancies was 0.8 eV off."}, "notes": ["The remaining notes are on the crystal's structure and ground state.", "The gap in r²SCAN is typically 20 to 30% too narrow, by our tests."], "caution": "Some of these results are doubtful; see the notes after them.", "values": {"host_band_gap_eV": 3.22, "stable_charges": [3, 2, 1, 0, -1], "transition_levels": [{"charges": "+3/+2", "above_valence_band_eV": 0.43, "below_conduction_band_eV": 2.79}, {"charges": "+2/+1", "above_valence_band_eV": 0.54, "below_conduction_band_eV": 2.68}, {"charges": "+1/0", "above_valence_band_eV": 2.39, "below_conduction_band_eV": 0.83}, {"charges": "0/-1", "above_valence_band_eV": 3.01, "below_conduction_band_eV": 0.21}], "formation_energy_with_fermi_level_at_valence_band_top_eV": {"+3": -0.18, "+2": 0.24, "+1": 0.78, "0": 3.17, "-1": 6.18}, "formation_energy_with_fermi_level_in_mid_gap_eV": 2.39, "growth_for_these_energies": {"chemical_potentials_from_elements_at_0_K_eV": {"N": -0.2}, "in_equilibrium_with": ["the phases into which the crystal would decompose, in its place", "elemental In", "solid InN from the Materials Project"]}, "unpaired_electrons": {"+3": 0, "+2": 1, "+1": 0, "0": 1, "-1": 0}, "capture_of_a_carrier": {"charge_before": 0, "captures": "hole", "zero_phonon_line_eV": 2.39, "relaxation_energy_eV": 0.56, "mean_phonon_energy_meV": 67, "huang_rhys_factor": 8.4, "classical_barrier_to_nonradiative_capture_eV": 1.48, "emission_peak_if_radiative_eV": 1.82, "emission_width_at_300_K_eV": 0.49}}, "structure": {"cell": {"a": 6.433, "b": 5.662, "c": 5.23}, "sites": [["Mg", "4b", 0.2472, 0.169, 0], ["In", "2a", 0, 0.3522, 0.4981], ["P", "2a", 0, 0.676, 0.9925], ["N", "2a", 0, 0.3938, 0.0828], ["N", "2a", 0, 0.6898, 0.6775], ["N", "4b", 0.2078, 0.8188, 0.1046]], "relaxed_in": "r²SCAN", "starting_structure": "a calculated one from the Alexandria database"}, "ground_state": {"method": "r²SCAN", "program": "our DFT code", "energy_above_hull_meV_per_atom": 8, "magnetic_order": "none"}, "notes_on_the_results": {"notes": ["Charges from +3 to −1 were calculated, in a supercell of 64 atoms whose images lie 10.0 Å apart. There, at one mean-value k-point, away from Γ, VASP relaxed eleven defect structures with PBEsol, and then, with r²SCAN, the best at each charge that the defect held. A relaxation stops, often at its first step in the second functional, once it is predicted to gain under 4 meV more in the first or 8 meV in the second, and that gain is counted. One that runs out of steps may have up to 50 meV left. The size correction (after Kumagai and Oba) uses a static permittivity of 7.8 to 9.9 by axis. Of three sites it is on the one that is lowest at a charge of +3, by 0.09 and 0.23 eV in PBEsol. Its other charges were started only there, and on another site its levels may differ.", "Aligned by the mean electrostatic potential, HSE06's valence-band top lies 0.65 eV below r²SCAN's, and its conduction-band bottom 0.19 eV above r²SCAN's, whose gap is 2.38 eV with the supercell's settings. Unless it is said below, a deep level stays put while those edges move, so its depth changes by that edge's shift.", "At a charge of +3, its nearest P (at first 1.67 Å away) moves about 0.45 Å outwards. At a charge of +2, with one unpaired electron, its nearest P (at first 1.67 Å away) moves about 0.35 Å outwards. At a charge of +1, its nearest P (at first 1.67 Å away) moves about 0.1 Å outwards. At a charge of 0, with one unpaired electron and 58% of the atoms' spin on one P, one In and one N, its nearest P (at first 1.67 Å away) moves about 0.05 Å outwards. At a charge of −1, its nearest P (at first 1.67 Å away) moves about 0.05 Å outwards.", "By these energies the crystal can't form from N₂ at 1000 K and 1 bar (−1.03 eV for N), so, of the growths that its competing phases allow, the one that needs the least of that gas is taken, whether or not it is the best. These energies put the crystal 8 meV per atom above its competing phases of other formulas, which is within the functional's error, so it is taken as level with them, which narrows the chemical potentials' range or fixes them.", "At a charge of 0 the defect can capture a hole from the valence-band top, which frees 2.39 eV. The atoms then move, by 1.9 amu^½ Å in mass-weighted distance, and give 0.56 eV to phonons, so the emission peaks at 1.82 eV. Of that relaxation, 0.21 eV is the correction for the cell's size, mostly for the ions' polarisation beyond it. The motion and its forces are only those within the cell. By the forces that set off that motion, the phonons' mean energy is 67 meV, and so the Huang–Rhys factor is 8.4. That makes the band 0.46 eV wide at half its height in the cold, and 0.49 eV at 300 K. The two states' parabolas cross 1.5 eV up, which is the classical barrier to capture without light. Any error in HSE06's gap passes into these energies. Stiff modes rule the phonons' mean energy, so the Huang–Rhys factor is a lower bound. In our tests in GaN, this method's emission peaks were 0.15 to 0.9 eV too low.", "With the Fermi level less than 0.06 eV above the valence-band top its energy is below zero, so it would form until it had pushed the Fermi level back.", "The size correction reaches 1.6 eV, so the energy at a charge of +3 is less sure. The level (+3/+2) lies inside r²SCAN's own valence band, and would leave the gap if it moved with that edge to HSE06's. The level (+2/+1) lies inside r²SCAN's own valence band, and would leave the gap if it moved with that edge to HSE06's. The charge +2 is stable by only 0.05 eV, which is within this method's error, so it may not be stable at all. HSE06 often makes so wide a gap too narrow, by a few tenths of an eV or, in the widest, by over 2 eV, so levels may lie further from one edge or both than is given, and one just inside the true gap may be missed. The edges' error also passes into the formation energies of charged states, and of those with a shallow or localised carrier."]}, "run_times": {"this_property": ["Our DFT code, r²SCAN single point (16 atoms, 48 k-points): 7 s on 4 vCPUs (Intel Xeon 6975P-C).", "Our DFT code, HSE06 single point with band energies (16 atoms, 54 k-points, bands at 2 k-points): 54 s on 16 vCPUs (AMD EPYC).", "Our DFT code, r²SCAN single point with band energies (16 atoms, 108 k-points, bands at 4 k-points): 18 s on 4 vCPUs (AMD EPYC).", "Our DFT code, r²SCAN DFPT Γ-point phonons, permittivity and Born charges with their ground state (16 atoms, 96 k-points, further k-points of its own for the field's response): 52 s on 16 vCPUs (AMD EPYC).", "pydefect, finite-size charge corrections, 14 runs: 2 to 3 s each on 4 vCPUs (AMD EPYC), summing to 32 s.", "Its runs, timed or not, include those on the perfect crystal, and any on an element, but not those behind its hull of competing phases."]}}